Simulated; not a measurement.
{"formula": "SmCuOTe", "space_group": "P4/nmm", "property": "relaxed structure and formation energy", "method": {"name": "r²SCAN", "program": "our DFT code", "known_error": "On compounds of trivalent lanthanides with 4f in the core in our tests, it missed measured volumes by 1.5% and five formation enthalpies by 0.1 eV per atom on average. Its competing phases and elements may have used any of our builds. Put on one zero, their energies agreed within 0.13 meV per atom in nine of ten, but about one magnetic run in fifty ended in another state."}, "notes": ["A learned potential took the relaxation's first steps, and DFT finished it. No distortion of lower symmetry was looked for, except any that an order of spins or orbitals brings, so the crystal may be unstable against one.", "The values with spin–orbit coupling rest on a further run, with no atom moved. All the others leave it out. In our tests on six compounds, our DFT code and VASP differed by 0.01 eV per atom on average in the coupling's effect on the formation energy.", "The hull is built from a list of measured and predicted phases of these elements, in the same method. Most of those were relaxed by a learned potential and then loosely by DFT, which in a few left the potential's cell as it was.", "Our list of phases has no other structure of this formula, so none was compared.", "Sm is calculated as trivalent, with its 4f electrons held in the core, so their moment and levels are left out. Its PAW file is pslibrary's, regenerated with an added f projector that was set by agreement with VASP.", "Holding 4f in the core leaves false steps in formation energy from one lanthanide to the next. In our tests against measurement, and relative to La₂O₃, the sesquioxides in plain r²SCAN are bound too weakly by 0.4 eV for each Pr, 0.25 for Nd and 0.1 for Sm, and too strongly by up to 0.1 for Tb to Er and 0.2 for Tm. Gd's and Lu's, with 4f in the valence, are 0.15 and 0.2 too weak on that scale. The steps are smaller in alloys. The energy above the hull mostly cancels these steps. A frozen 4f shell overstates the lanthanides' contraction. In our r²SCAN tests against measured cells, insulators' volumes were typically 2% too large with Pr or Nd and 1 to 2% too small with Dy to Tm, against 0.5% too large with Y, La or Lu. Sm's empty 4f level may really lie below the conduction band, and narrow the gap.", "r²SCAN puts Cu's and Ag's filled d levels too high, so such a compound's gap is typically 0.6 to 1.1 eV too narrow, and can close.", "With spin–orbit coupling a gap in r²SCAN is usually too narrow, so it needn't be nearer the real one than the gap without.", "Its values with spin–orbit coupling are our DFT code's without it, plus the changes that VASP finds in r²SCAN, since our DFT code can't add it with our PAW files that hold 4f electrons in the core."], "values": {"formation_energy_eV_per_atom": -2.015, "energy_above_hull_meV_per_atom": 30, "band_gap_eV": 1.66, "gap_is_direct": false, "least_direct_gap_eV": 2.17, "density_g_per_cm3": 7.69, "volume_Å3_per_atom": 19.31, "magnetic_order_without_4f_moments": "none", "formation_energy_with_spin_orbit_eV_per_atom": -2.003, "band_gap_with_spin_orbit_eV": 1.43, "least_direct_gap_with_spin_orbit_eV": 1.98, "dimensions_of_bonding": 3, "is_polar": false, "nearest_neighbours_Å": {"Sm–O": 2.32, "Cu–Te": 2.65}, "neighbours": {"Sm": "4 O at 2.32 Å and 4 Te at 3.42 Å [SmO₄Te₄ square antiprism; 1 more Te at 4.12 Å]", "Cu": "4 Te at 2.65 Å and 4 Cu at 2.87 Å [CuTe₄ tetrahedron, angles 100 to 114°]", "O": "4 Sm at 2.32 Å", "Te": "4 Cu at 2.65 Å and 4 Sm at 3.42 Å"}, "shortest_distances_of_other_pairs_Å": {"Sm–Sm": 3.64}, "lowest_mixture_of_other_formulas": [{"formula": "Sm2O2Te", "space_group": "I4/mmm", "share_of_atoms": 0.625, "formation_energy_eV_per_atom": -3.227, "structure_is_from": "the Materials Project"}, {"formula": "Cu7Te4", "space_group": "P-3m1", "share_of_atoms": 0.344, "formation_energy_eV_per_atom": -0.081, "structure_is_from": "OQMD"}, {"formula": "Cu", "share_of_atoms": 0.031}], "energy_above_that_mixture_meV_per_atom": 30}, "structure": {"origin_choice": 2, "cell": {"a": 4.056, "c": 9.39}, "sites": [["Sm", "2c", 0.25, 0.25, 0.3803], ["Cu", "2a", 0.75, 0.25, 0], ["O", "2b", 0.75, 0.25, 0.5], ["Te", "2c", 0.25, 0.25, 0.8188]], "relaxed_in": "r²SCAN", "before_relaxation": {"source": "a calculated one from the Open Quantum Materials Database", "space_group": "P4/nmm", "origin_choice": 2, "cell": {"a": 4.067, "c": 9.326}, "sites": [["Sm", "2c", 0.25, 0.25, 0.3791], ["Cu", "2a", 0.75, 0.25, 0], ["O", "2b", 0.75, 0.25, 0.5], ["Te", "2c", 0.25, 0.25, 0.8172]]}}, "notes_on_the_results": {"notes": ["Through its 4 O and 4 Te, Sm shares faces with 4 Sm, edges with 4 Sm and 4 Cu, and corners with 4 Sm and 8 Cu. Through its 4 Te, Cu shares edges with 4 Sm and 4 Cu, and corners with 8 Sm and 4 Cu (Cu–Te–Cu 100°).", "The formation energy is relative to rhombohedral Sm, fcc Cu, O₂ molecules and trigonal Te.", "No moments survive from a start with parallel spins.", "The band gap is indirect, from Γ to a point near k = (0.4, 0.4, 0). The least direct gap lies at Γ. Here k is in the reciprocal axes of the conventional cell.", "In VASP's r²SCAN, the gap with spin–orbit coupling is 1.42 eV, against 1.65 eV without it. Its band edges weren't searched for again with spin–orbit coupling, so its gap with that may be too wide."]}, "run_times": {"relaxation_and_ground_state": ["The learned potential PET-OMat, first guess at the structure, which DFT may not use (8 atoms): 9 s on 4 vCPUs (AMD EPYC).", "Our DFT code, r²SCAN single point, 2 runs (8 atoms): 12 s (64 k-points, spin-polarised) and 12 s (256 k-points) on 4 vCPUs (Intel Xeon).", "Our DFT code, r²SCAN relaxation (8 atoms, 64 k-points, 6 steps): 13 s on 4 vCPUs (Intel Xeon).", "Our DFT code, r²SCAN single point with band energies, 6 runs (8 atoms, 64 k-points): from 9 s (bands at 11 k-points) to 14 s (bands at 56 k-points) on 4 vCPUs (Intel Xeon), summing to 61 s."]}}